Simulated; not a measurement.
{"property": "capture of carriers at a defect's level", "host": "bixbyite Y₂O₃", "formula": "Y2O3", "space_group": "Ia-3", "defect": "Bi on a site of Y", "symbol": "Bi_Y", "level": "(-3/-4)", "lies_on": "site 1 of Y's 2 kinds (6 O at a mean 2.28 Å in the crystal)", "series": ["Capture at the levels of Bi_Y in bixbyite Y₂O₃", "Capture at the (-3/-4) level of Bi_Y in bixbyite Y₂O₃, alone and with a neighbouring defect", "Capture at the (-3/-4) level of defects on a site of Y in bixbyite Y₂O₃", "Capture at the (-3/-4) level of Bi on a cation's site, in several hosts"], "method": "Every value is calculated by DFT, and not measured, in our plane-wave PAW DFT code. Each is under its method's name: the screened hybrid HSE06; DD-r²SCAN, which is r²SCAN with a share of 1/ε∞ = 0.267 of unscreened exact exchange; the middle-range hybrid HISS; or plain r²SCAN, whose gap is too narrow. The cell has 160 sites, on r²SCAN's lattice, with one mean-value k-point and smooth cutoffs centred on 510 eV (HSE06 and HISS) and 540 eV (DD-r²SCAN and r²SCAN). Each charge's start came from a search of many sites, shapes and spins in r²SCAN and HSE06. HSE06 relaxed those starts. To find two states that a downhill path joins, one charge's structure is then given the other charge and relaxed. Each method relaxed both states at those spins, and followed each along the line through the minima, with closed shells kept unpolarised. Lower electronic states were searched for at both minima's structures, and not at the other points. The points take a looser SCF tolerance than the default, which moved a test's energy by under 0.2 meV. Where the carrier leaves its orbital on the defect, the difference of the two curves is extended as a straight line. Levels have Kumagai and Oba's correction (Phys. Rev. B 89, 195205), and count from that method's own band edges. The ions beyond the cell are added, as a second vibration that a point charge displaces, to the relaxation energies, Huang–Rhys factors, light, barriers and cross-sections. Cross-sections follow Alkauskas, Yan and Van de Walle (Phys. Rev. B 90, 075202), on each method's anharmonic curves. All take HSE06's electron–phonon coupling with the bands within 26 meV of the edge, uncorrected for the cell's charge, and a point charge's Sommerfeld factor at HSE06's harmonic mean mass. That analysis is by our own code. There is no spin–orbit coupling, dispersion term, vibrational entropy or narrowing of the gap by vibrations.", "lab_check": {"result": "This kind missed most of the marks that were set before it was compared with measurements. Only its levels passed. The figures are HSE06's, mostly for Si, Ge and GaN, and no gate oxide or silicon nitride was checked.", "levels": "Passed in HSE06 and DD-r²SCAN, and missed in the other two. 55 of 57 were found, and missed by 0.13 eV on average (10% of the gap), and by up to 0.67. DD-r²SCAN's missed by 0.13, HISS's by 0.18 and r²SCAN's by 0.28. Differences within a host missed by 0.14 eV, which is 90% of their mean size, though those over 0.2 eV had the right sign in 93% of pairs. The only three in oxides (Ga₂O₃ and ZnO) were all about 0.4 eV too shallow (34 to 71% of their depth). HSE06's gaps of GaN and AlN are 8% too narrow, and the other hybrids' 5 to 16% too wide. Oxides' gaps may be further off.", "relaxation_energies": "Missed. 20 were too large by 0.17 eV on average (53% of the measured mean), as an offset and not a factor, and the other hybrids' were larger still. In GaN about 0.07 eV of that comes from how the measured ones are defined. Changes within a host were good to 28%, and those over 0.1 eV had the right sign in 96% of pairs. Ten phonon energies were 37% too low, largely as they leave out the ions beyond the cell.", "light": "Missed. All 16 energies were too low, by 0.45 eV on average (17%; DD-r²SCAN's missed by 12% and HISS's by 11%) and by up to 1.3 in ZnO, though changes over 0.2 eV within a host all had the right sign. Ten widths in GaN were within 11% on average, but their order was unreliable.", "cross_sections": "Missed badly. 30 of 44 got a value. The 16 that release under three times their relaxation energy were off by a median factor of 10, and by up to 10⁵. The other 14 were off by a median factor of about 6,000, and by up to 10¹⁰ or more, nearly all too low, as were all 7 at attractive centres.", "barriers": "Missed. The cross-sections' own had a value for only 11, which missed by 0.02 eV on average, or as much as their size. Of the 16 classical barriers on the curves, 8 were under 0.1 eV, and the rest were 0.12 to 2.3 eV. So a high barrier or a small cross-section here doesn't show that the real capture is slow."}, "known_error": "A random sample, of 69 levels of 25 defects, was repeated in HSE06 in a cell about twice as large, at one k-point. In gaps over 2 eV the levels moved by 0.3% of the gap on average, the relaxation energies by 1.5% of their mean and the barriers by 5% of theirs. In narrower gaps those were 1.3%, 7% and 27%, the last mostly in a few cases. Cross-sections typically moved under twofold, but at worst by over 10⁵ (in Ge). By the later, fuller set of those repeats, about one in nine distances between the minima, and one in seven Huang–Rhys factors, moved by 10% or more. Searching 26 crossings in all coordinates changed their barriers by about 20% of their mean, and lowered 5 by over 0.1 eV. In a small cell, VASP's HSE06 repeated 172 sums of the two relaxation energies to 0.3% of their mean in the wider gaps, and to 0.5% in the narrower. In one more it ended in another electronic state, and was 55% higher. A barrier that rests on an extended curve is rough. Searching 47 defects again, with three times the random moves, found a state that was over 0.1 eV lower at 5 of their 154 stable charges (3%), all in oxides.", "definitions": "Q is the mass-weighted distance along the straight line from the higher charge's minimum (x = 0) to the lower's (x = 1). A charge's relaxation energy is its energy at the other's structure above its own minimum. Its phonon energy is from the cell's curvature along Q about that minimum, and its Huang–Rhys factor counts the phonons in its relaxation. A barrier on the curves is the least classical energy at which the two states meet, with the carrier at its band's edge. Tunnelling or a crossing off the line can make a real activation energy far lower, and a repulsive centre's field adds to it. Marcus's is (released − λ)²/4λ, for the mean relaxation energy λ, where the two are within twofold. A capture is inverted if it releases more than the final charge's relaxation energy. Light's energies are vertical ones, between the level and that band's edge. They're given where they lie in the gap and both charges keep the carrier on the defect, and don't show that it glows. A width is at half height, for a Gaussian. It takes one vibration along the line for all those in the cell, and so is narrower than they would give wherever soft and stiff ones both take part. A cross-section is for direct capture by many phonons alone, into one final structure, and is the coefficient over √(3kT/m), with the density-of-states mass. It leaves out capture through excited or hydrogen-like states, other vibrations, Auger capture and light, so a real one can be far larger. The carrier is taken to be in its band, though many oxides trap holes by themselves. A host's atom between the sites, with an empty site beside it, has sometimes just swung aside by about 1 Å, with its bonds whole. A small v is a vacancy.", "notes_with_values_in_HSE06_unless_they_name_another_method": ["In this host HSE06 traps a hole with no defect, about 0.13 eV from its band's edge. So a defect binds one only by as much as its level is deeper than that.", "Some of these results are doubtful; see the notes after them."], "band_gap_eV": {"HSE06": 5.66, "DD-r²SCAN": 6.82, "HISS": 6.42, "r²SCAN": 4.67}, "level_above_valence_band_eV": {"HSE06": 5.19, "DD-r²SCAN": 5.94, "HISS": 5.85, "r²SCAN": 4.45}, "distance_between_the_minima_u½Å": {"HSE06": 3.46, "DD-r²SCAN": 3.29, "HISS": 3.38, "r²SCAN": 3.43}, "longest_move_of_an_atom_Å": {"HSE06": 0.25, "DD-r²SCAN": 0.26, "HISS": 0.26, "r²SCAN": 0.26}, "part_of_each_relaxation_energy_from_ions_beyond_the_cell_eV": 0.29, "states": [{"charge": -3, "net_spin_μB": 1, "structure_in_HSE06": "One Bi lies 0.89 Å from a 6-fold site of Y, with 3 O at 2.36 to 2.85 Å.", "relaxation_energy_eV": {"HSE06": 1.01, "DD-r²SCAN": 1.04, "HISS": 1.07, "r²SCAN": 0.97}, "phonon_energy_meV": {"HSE06": 23, "DD-r²SCAN": 25, "HISS": 25, "r²SCAN": 23}, "Huang_Rhys_factor": {"HSE06": 35.0, "DD-r²SCAN": 34.0, "HISS": 35.0, "r²SCAN": 34.0}}, {"charge": -4, "net_spin_μB": 0, "structure_in_HSE06": "One Bi lies between the sites, with 2 O at 2.40 to 2.51 Å and 1 Y at 3.09 Å. A 6-fold site of Y is empty, 1.01 Å from the Bi.", "relaxation_energy_eV": {"HSE06": 1.1, "DD-r²SCAN": 1.14, "HISS": 1.17, "r²SCAN": 1.02}, "phonon_energy_meV": {"HSE06": 24, "DD-r²SCAN": 25, "HISS": 25, "r²SCAN": 23}, "Huang_Rhys_factor": {"HSE06": 38.0, "DD-r²SCAN": 37.0, "HISS": 39.0, "r²SCAN": 35.0}}], "electron_capture": {"reaction": "Bi_Y(-3) + e⁻ → Bi_Y(-4)", "centre": "repulsive", "energy_released_eV": {"HSE06": 0.47, "DD-r²SCAN": 0.87, "HISS": 0.57, "r²SCAN": 0.22}, "barrier_on_the_curves_eV": {"HSE06": 0.09, "DD-r²SCAN": 0.01, "HISS": 0.07}, "Marcus's_barrier_eV": {"HSE06": 0.08, "DD-r²SCAN": 0.01, "HISS": 0.07, "r²SCAN": 0.15}, "absorbed_light_that_frees_the_carrier_eV": {"HSE06": 1.48, "DD-r²SCAN": 1.92, "HISS": 1.64, "r²SCAN": 1.19}, "doubts_on_the_cross_section": "A point charge overstates the repulsion of so heavy or weakly screened a carrier.", "direct_multiphonon_cross_section_at_300_K_cm²": {"HSE06": 6.6e-24, "DD-r²SCAN": 1.2e-22, "HISS": 1.2e-23, "r²SCAN": "under 1e-24"}, "its_range_among_the_hybrids_in_decades": 1.3, "in_HSE06": {"coupling_eV_per_u½Å": 0.0008, "coupling_taken_at": "Bi_Y(-4)", "Sommerfeld_factor_at_300_K": 1.7e-05, "coefficient_at_300_K_cm³_per_s": 1.1e-16, "cross_section_cm²": {"150 K": "under 1e-24", "450 K": 6.3e-23}, "its_activation_energy_near_300_K_eV": 0.16}}, "hole_capture": {"reaction": "Bi_Y(-4) + h⁺ → Bi_Y(-3)", "centre": "attractive", "energy_released_eV": {"HSE06": 5.19, "DD-r²SCAN": 5.94, "HISS": 5.85, "r²SCAN": 4.45}, "barrier_on_the_curves_eV": {"HSE06": "over 2.5", "DD-r²SCAN": "over 2.5", "HISS": "over 2.5", "r²SCAN": "over 2.5"}, "Marcus's_barrier_eV": {"HSE06": "over 2.5", "DD-r²SCAN": "over 2.5", "HISS": "over 2.5", "r²SCAN": "over 2.5"}, "emitted_light_eV": {"HSE06": 4.18, "DD-r²SCAN": 4.9, "HISS": 4.78, "r²SCAN": 3.48}, "its_width_at_0_K_eV": {"HSE06": 0.45, "DD-r²SCAN": 0.46, "HISS": 0.46, "r²SCAN": 0.44}, "doubts_on_the_cross_section": "In HSE06 the capture releases over three times its relaxation energy, where one vibration gives far too little, and other routes usually take over. An attractive centre often captures much faster through its hydrogen-like states.", "direct_multiphonon_cross_section_at_300_K_cm²": {"HSE06": "under 1e-24", "DD-r²SCAN": "under 1e-24", "HISS": "under 1e-24", "r²SCAN": "under 1e-24"}, "in_HSE06": {"coupling_eV_per_u½Å": 0.022, "coupling_taken_at": "Bi_Y(-3)", "Sommerfeld_factor_at_300_K": 80.0}}, "agreement_between_methods": {"the_level_lies": {"in the gap's upper half": "HSE06, DD-r²SCAN, HISS and r²SCAN"}, "the_lower_barrier_on_the_curves_is": {"the electron's": "HSE06, DD-r²SCAN, HISS and r²SCAN"}, "the_electron's_capture_is": {"not inverted": "HSE06, DD-r²SCAN, HISS and r²SCAN"}, "the_hole's_capture_is": {"inverted": "HSE06, DD-r²SCAN, HISS and r²SCAN"}, "range_of_λ_among_the_hybrids_as_percent_of_its_mean": 6}, "atoms_in_HSE06": {"orbital_that_takes_the_carrier": "By Löwdin's projections at x = 0.5 and one k-point, which can make like atoms differ, it has 54% on Bi1 (mostly p) and 9% on Y1 (mostly d), and 1% on the half of the atoms that is furthest from the defect.", "bonds_and_near_distances_that_change_most_Å_from_-3_to_-4": ["O2–Bi1 2.413 → 2.506", "O7–Y2 2.466 → 2.558", "O6–Y1 2.479 → 2.552", "O1–Bi1 2.358 → 2.403", "Y3–O1 2.263 → 2.222", "Y4–O5 2.228 → 2.188"], "columns": "atom | place at x = 0, in Å from the defect's middle | move to x = 1, in Å | moments at x = 0 and 1, in μB | Bader charges likewise", "nearest_atoms": ["Bi1 | 0.00 0.00 0.00 | 0.04 -0.16 0.06 | 0.47 0.00 | 0.13 -0.46", "O1 | 1.74 -0.98 -1.25 | 0.06 -0.03 -0.07 | 0.04 0.00 | -1.43 -1.43", "O2 | -1.52 -0.78 1.70 | -0.15 -0.04 0.07 | 0.06 0.00 | -1.43 -1.43", "O3 | -1.19 2.14 -1.47 | -0.11 0.16 -0.16 | 0.07 0.00 | -1.46 -1.47", "O4 | 2.09 -0.74 2.31 | 0.08 -0.12 0.17 | 0.03 0.00 | -1.47 -1.47", "Y1 | 0.34 -1.91 2.65 | -0.03 0.01 -0.02 | 0.10 0.00 | 2.18 2.14", "Y2 | 3.04 -1.58 0.42 | -0.07 0.00 0.03 | 0.03 0.00 | 2.22 2.20", "O5 | -0.65 -3.23 -1.15 | 0.00 -0.05 -0.05 | 0.02 0.00 | -1.49 -1.49", "Y3 | 2.73 0.73 -2.35 | -0.02 0.01 0.01 | 0.01 0.00 | 2.22 2.22", "O6 | 1.89 -3.29 1.30 | 0.03 -0.05 -0.02 | 0.01 0.00 | -1.49 -1.48", "O7 | 4.39 -0.26 -1.17 | 0.01 0.04 -0.01 | 0.00 0.00 | -1.49 -1.49", "Y4 | -1.92 -4.59 -2.36 | -0.01 -0.01 -0.01 | 0.00 0.00 | 2.22 2.21"]}, "curves_in_HSE06": {"columns": "x | Q in u½Å | the cell's energy in eV above its own minimum, of Bi_Y(-3) | of Bi_Y(-4). Brackets mark a point that the curve leaves out, as one charge's electrons are changing their state there or before it, and a dash one that wasn't obtained.", "points": ["-2.51 | -8.68 | 4.536 | –", "-1.32 | -4.56 | 1.066 | –", "-0.86 | -2.97 | 0.601 | (2.171)", "-0.43 | -1.49 | 0.149 | (1.553)", "0.00 | 0.00 | 0.000 | 0.811", "0.25 | 0.86 | 0.048 | 0.461", "0.50 | 1.73 | 0.188 | 0.206", "0.75 | 2.59 | 0.414 | 0.052", "1.00 | 3.46 | 0.722 | 0.000", "1.41 | 4.89 | 1.407 | 0.139", "1.86 | 6.42 | 2.391 | 0.599", "2.31 | 7.99 | 3.676 | 1.400", "2.79 | 9.63 | 5.341 | 2.602"]}, "host_crystal": {"primitive_cell_Å": ["5.3045 5.3045 5.3045", "5.3045 -5.3045 -5.3045", "-5.3045 5.3045 -5.3045"], "supercell_matrix": [[-1, 1, 0], [0, -1, 1], [1, 2, 1]], "nearest_image_Å": 15, "means_over_directions_in_r²SCAN": {"optical_permittivity": 3.75, "static_permittivity": 12.8, "mean_longitudinal_optical_phonon_meV": 74}, "masses_of_one_band_and_valley_in_HSE06": {"electron": {"density_of_states": 0.52, "harmonic_mean": 0.52}, "hole": {"density_of_states": 2.9, "harmonic_mean": 2.5}}}, "notes_on_the_results": {"notes_with_values_in_HSE06_unless_they_name_another_method": ["Bi_Y(-3) is never the lowest charge (a negative U), by at least 0.21 eV: -2 and -4 are equal at 5.41 eV from the valence band's edge, though their lowest states and its own aren't all on one kind of site.", "In Bi_Y(-4), Bi has left its site.", "The search for starts, in HSE06 or r²SCAN, met a state well under its own lowest Bi_Y(-4), at this charge or another, in which the host had rearranged further or another defect had formed. That state wasn't taken as a start."]}, "run_times": ["HSE06 relaxation and search for lower electronic states in our DFT code, 3 runs (160 atoms): 30 to 37 s each on one H100.", "HSE06 in our DFT code: both charges' relaxations, the points of both curves, and the searches for lower electronic states (160 atoms): 227 s on one H100.", "HSE06 relaxation of the perfect supercell, and band edges in the primitive cell, in our DFT code (160 atoms): 20 s on one H200.", "HSE06 electron–phonon couplings with the band edges in our DFT code (160 atoms): 334 s on one H100.", "DD-r²SCAN in our DFT code: both charges' relaxations, the points of both curves, and the searches for lower electronic states (160 atoms): 377 s on one H100.", "DD-r²SCAN relaxation of the perfect supercell, and band edges in the primitive cell, in our DFT code (160 atoms): 20 s on one H200.", "HISS in our DFT code: both charges' relaxations, the points of both curves, and the searches for lower electronic states (160 atoms): 270 s on one H100.", "HISS relaxation of the perfect supercell, and band edges in the primitive cell, in our DFT code (160 atoms): 37 s on one H200.", "r²SCAN in our DFT code: both charges' relaxations, the points of both curves, and the searches for lower electronic states (160 atoms): 1,653 s on 32 vCPUs (AMD EPYC 9755).", "r²SCAN relaxation of the perfect supercell, and band edges in the primitive cell, in our DFT code (160 atoms): 18 s on 32 vCPUs (AMD EPYC)."]}